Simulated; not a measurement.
{"formula": "Nb7Fe6B8", "space_group": "P6/m", "property": "electric field gradients and quadrupole couplings", "method": {"name": "r²SCAN", "program": "dft", "known_error": "In our tests on 74 crystals, none a known magnet or with a U, 83 quadrupole couplings lay typically 10% from the measured ones, but small ones can be far off, and in four salts with nearly degenerate d orbitals Fe's Mössbauer splittings were mostly 1.6 to 3 times too large."}, "notes": ["The gradients are for atoms at rest. Vzz is the tensor's principal value of largest size. A coupling is the size of eQVzz/h, for the isotope's tabulated quadrupole moment Q (Stone, IAEA, INDC(NDS)-0833, 2021). A site's number counts its element's sites in the structure's order.", "The remaining notes are on the crystal's structure and ground state.", "r²SCAN puts the magnetic metals Cr, Fe and Co too low in energy beside many of their compounds, so one that has been made can seem unstable, most of all where that element is among its competing phases.", "r²SCAN can give a metal moments that are too large, or that the real one lacks, and can choose the wrong order."], "caution": "Some of these results are doubtful; see the notes after them.", "structure": {"cell": {"a": 9.091, "c": 3.198}, "sites": [["Nb", "1a", 0, 0, 0], ["Nb", "6j", 0.0843, 0.3766, 0], ["Fe", "6k", 0.1612, 0.6451, 0.5], ["B", "2c", "1/3", "2/3", 0], ["B", "6k", 0.0712, 0.8428, 0.5]], "relaxed_in": "r²SCAN", "starting_structure": "a guess, made by putting other elements into another crystal's structure, and relaxing or resizing it with learned potentials"}, "values": {"sites": {"Nb1": {"Vzz_1e21_V_per_m2": 1.06, "asymmetry": 0.77, "isotope": "93Nb", "quadrupole_coupling_size_MHz": 8.2, "highest_NQR_line_MHz": 1.3}, "Nb2": {"Vzz_1e21_V_per_m2": 2.52, "asymmetry": 0.25, "isotope": "93Nb", "quadrupole_coupling_size_MHz": 19.5, "highest_NQR_line_MHz": 3.24}, "Fe": {"Vzz_1e21_V_per_m2": -1.66, "asymmetry": 0.87}, "B1": {"Vzz_1e21_V_per_m2": 0.04, "asymmetry": 0.85, "Vzz_axis": "at right angles to c", "isotope": "11B", "quadrupole_coupling_size_MHz": 0.043, "highest_NQR_line_MHz": 0.024}, "B2": {"Vzz_1e21_V_per_m2": 0.12, "asymmetry": 0.81, "Vzz_axis": "at right angles to c", "isotope": "11B", "quadrupole_coupling_size_MHz": 0.12, "highest_NQR_line_MHz": 0.066}}}, "ground_state": {"method": "r²SCAN", "program": "dft", "energy_above_hull_meV_per_atom": 65, "magnetic_order": "antiferromagnetic"}, "notes_on_the_results": {"notes": ["By Löwdin's projections, B1's p orbital along the axis of Vzz holds 0.97 electrons, and the two across it 0.96 each on average; B2's p orbital along the axis of Vzz holds 0.91 electrons, and the two across it 0.88 each on average. These counts move charge from anions to cations, so they compare only between sites with like neighbours, and to about 0.03 electron. In our tests an imbalance of under 0.2 electron followed the gradient poorly.", "At Nb1, Nb2 and Fe, a coarser mesh of k-points may change the gradient by up to a quarter, or by 0.04 × 10²¹ V/m² where it is small.", "The gradients are those of the magnetic state, whose order, uneven filling of the orbitals or slight distortion can give a site a gradient or an asymmetry that the structure's symmetry forbids. Where it makes a site's atoms differ, the largest is given. Vzz runs from +0.112 to +0.123 at B2 and from −1.66 to +0.90 at Fe. An NQR line leaves out the hyperfine field of that order, which would split it.", "Where the asymmetry is near 1, Vzz's sign and axis say little.", "The remaining notes are on the crystal's structure and ground state.", "A non-collinear magnetic order, of which none was calculated, is likely to be lower.", "In its magnetic order, a distortion shifts atoms by up to 0.01 Å, which is averaged out in the structure that is given."]}, "run_times": {"this_property": ["r²SCAN single point with electric field gradients, 2 runs (21 atoms, spin-polarised): 2.4 min (384 k-points) and 6.5 min (816 k-points) on 16 vCPUs (AMD EPYC).", "r²SCAN single point (21 atoms, 384 k-points, spin-polarised): 3.3 min on 16 vCPUs (AMD EPYC).", "Together these used 3.2 vCPU-hours."]}}